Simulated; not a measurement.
{"formula": "BaAuIn4", "space_group": "Cmcm", "property": "optical response and colour of a metal", "method": {"name": "r²SCAN", "program": "dft", "known_error": "In our tests on 21 metals, its reflectance near 633 nm missed the measured one by 4 percentage points in the median, but by 19 to 28 in copper, TiN and AuAl₂, and in an earlier test by 38 in VN."}, "notes": ["The spectrum is that of independent particles, without local fields or spin–orbit coupling. The free electrons' damping isn't calculated, but taken as 0.1 eV. The transitions between bands are smeared by 0.1 eV, and their lifetimes, which would smooth peaks and dips, are left out.", "A reflectance is a flat surface's at normal incidence, and the colour is that of its mirror reflection in daylight. They and ε are means over polarisations. The film is free-standing and has that mean ε, and the sunlight is AM1.5G. The sphere is far smaller than the wavelength, and a value for a range is a mean over photon energy.", "The lowest plasmon is taken as the first energy at which ε₁ rises through zero with an ε₂ under 2, or under 5 if that zero is sharp. The strongest peak of energy loss can lie far higher. Over 8 eV ε₁ often grazes zero, so the plasmon can be many eV wide, and another zero could have counted. Its energy hasn't been tested against measurement."], "structure": {"cell": {"a": 4.766, "b": 17.709, "c": 7.655}, "sites": [["Ba", "4c", 0, 0.3774, 0.25], ["Au", "4c", 0, 0.7241, 0.25], ["In", "4a", 0, 0, 0], ["In", "4c", 0, 0.5676, 0.25], ["In", "8f", 0, 0.1821, 0.0525]], "relaxed_in": "r²SCAN", "starting_structure": "a calculated one from the Alexandria database"}, "values": {"unscreened_plasma_energy_of_free_electrons_eV": 4.55, "least_unscreened_plasma_energy_over_polarisations_eV": 4.08, "polarisation_of_plasmon_and_onset": "along a", "lowest_plasmon_eV": 10.76, "interband_onset_eV": null, "reflectance_percent": {"450 nm": 64, "550 nm": 67, "633 nm": 71, "650 nm": 72}, "permittivity_at_633_nm": {"ε1": -16, "ε2": 20}, "interband_ε2": {"0.5 eV": 95, "0.75 eV": 68, "1 eV": 51, "1.25 eV": 45, "1.5 eV": 34, "2 eV": 19, "3 eV": 11, "5 eV": 3.6}, "plasmonic_quality_−ε1/ε2_at_633_nm": 0.8, "colour_CIELAB": {"L*": 86, "a*": 1, "b*": 3, "C*": 3}, "sunlight_absorbed_by_an_opaque_piece_percent": 29, "daylight_through_a_10_nm_film_percent": 23, "width_of_hyperbolic_range_eV": 0.0, "absorption_of_a_small_sphere_in_water_um2_per_um3": {"400 to 700 nm": 15, "700 to 1350 nm": 3.3}, "mean_interband_ε2_from_800_to_2500_nm": 56}, "ground_state": {"method": "r²SCAN", "program": "dft", "energy_above_hull_meV_per_atom": 45, "magnetic_order": "none"}, "notes_on_the_results": {"notes": ["The free electrons' plasma energy is 4.55 eV (4.9 along a, 4.1 along b and 4.6 along c). The plasmon is given for light polarised along a, where the crystal conducts best. With the transitions between bands, the lowest plasmon lies at 10.76 eV, where that polarisation's ε₁ rises through zero and ε₂, with the free electrons' part, is 0.58.", "For light polarised along a, the ε₂ of the transitions between bands is already over 1 at 0.3 eV, the lowest energy that is looked at, so no onset is given. A clear window, in which it stays under 1 just above the plasmon, is looked for only where the plasmon lies under 5 eV.", "At 633 nm, depending on the polarisation, it reflects 70% along a, 76% along b and 68% along c, a contrast of 8 points.", "The absorption of a small sphere of it in water has no strong, clear peak between 0.5 and 5 eV, but rises to 151 μm² per μm³ by 5 eV. The sphere's plasmon needs ε₁ near −3.5 and a small ε₂."]}, "run_times": {"this_property": ["r²SCAN single point with independent-particle optics (12 atoms, 200 k-points, 100-point k-mesh for the optics, 181 bands, k·p interpolation between the k-points): 4.1 min on 4 vCPUs (Intel Xeon)."]}}